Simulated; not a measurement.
{"formula": "Sr2Cu(PO4)2", "space_group": "C2/m", "property": "Bader charges", "method": {"name": "r²SCAN+U (U = 3 eV on Cu), with Bader's analysis of the density", "program": "our DFT code", "known_error": "In our tests on over 100 crystals, our DFT code's and VASP's mean charges of an element differed by 0.01 e in the median, and by about 0.3 e at most, in perchlorates, where our DFT code's match a calculation with all the electrons."}, "notes": ["Sites are numbered by element in the order of the structure's list, and are given only where an element's atoms differ by 0.05 e or more.", "A Bader charge is not an oxidation state: in a salt it's usually smaller, and in an alloy it also counts how the atoms share the space.", "Our own script averages the atoms' charges, and gives any maximum of the density on a bond between two like atoms of a non-metal or metalloid to those atoms.", "The remaining notes are on the crystal's structure and ground state.", "In our tests on ten oxides and oxychlorides of divalent Cu, the gap in r²SCAN with a U missed measured ones by 0.4 eV on average, and was from 1.0 too narrow to 0.4 too wide.", "r²SCAN+U can choose the wrong magnetic order, or give one to a crystal that really has none."], "structure": {"cell": {"a": 11.537, "b": 5.084, "c": 6.573, "beta": 106.52}, "sites": [["Sr", "4i", 0.3285, 0, 0.2838], ["Cu", "2a", 0, 0, 0], ["P", "4i", 0.3575, 0, 0.7913], ["O", "4i", 0.2289, 0, 0.6395], ["O", "4i", 0.4511, 0, 0.6698], ["O", "8j", 0.1303, 0.255, 0.0609]], "relaxed_in": "r²SCAN+U (U = 3 eV on Cu)", "starting_structure": "a calculated one from the Open Quantum Materials Database"}, "values": {"mean_charges_e": {"Sr": 1.7, "Cu": 1.27, "P": 3.86, "O": -1.55}, "charges_of_unlike_sites_e": {"O1": -1.58, "O2": -1.58, "O3": -1.51}, "mean_basin_volumes_Å3": {"Sr": 17.1, "Cu": 13.3, "P": 2.8, "O": 15.8}}, "ground_state": {"method": "r²SCAN+U", "program": "our DFT code", "energy_above_hull_meV_per_atom": 0, "magnetic_order": "antiferromagnetic"}, "notes_on_the_results": {"notes": ["The basins leave out 3% of the cell, where the density is under 0.001 electrons per bohr³.", "The remaining notes are on the crystal's structure and ground state.", "The crystal's relaxation began in space group P-1 with 13 atoms in the primitive cell, and ended within 0.03 Å of the higher symmetry of space group C2/m."]}, "run_times": {"this_property": ["Our DFT code, r²SCAN+U single point with Bader charges (26 atoms, 108 k-points, spin-polarised): 53 s on 16 vCPUs (AMD EPYC)."]}}